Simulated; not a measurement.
{"formula": "Sr2US4", "space_group": "Pbam", "property": "magnetic ground state among collinear orders", "method": {"name": "r²SCAN+rVV10", "program": "dft", "known_error": "On compounds of Ce, Yb and the actinides in our tests, it told rightly whether a magnet has a net moment or is an antiferromagnet in 29 of 41, and gave moments to 30 of 43 that have no magnetic order. Its competing phases and elements may have used any of our builds. Put on one zero, their energies agreed within 0.13 meV per atom in nine of ten, but about one magnetic run in fifty ended in another state."}, "notes": ["The moments are spins alone, and a site's is that within a sphere whose radius is about 0.4 of its atom's shortest bond.", "A label such as S1 counts that element's sites, in the structure's order.", "The values with spin–orbit coupling rest on a further run, with no atom moved and the spins started along c. All the others leave it out. A small change in an actinide's spin doesn't show that the coupling matters little.", "A partly filled 5f shell has several states in r²SCAN, and a calculation can end in one that is up to 0.1 eV per atom above the lowest, with another gap and another ranking of the magnetic orders.", "The moments on uranium are the spins alone, without the orbital moment, which opposes the spin and is usually as large or larger. The real moments on uranium, and their order, may be quite different, or they may vanish.", "r²SCAN puts the filled 5f levels of uranium too high and the empty ones too low, so the real gap may be much wider than r²SCAN's.", "With spin–orbit coupling a gap in r²SCAN+rVV10 is usually too narrow, so it needn't be nearer the real one than the gap without."], "caution": "Some of these results are doubtful; see the notes after them.", "values": {"magnetic_order": "ferromagnetic", "kind_of_order_is_decided_in_this_method": false, "net_moment_μB_per_formula_unit": 2.0, "magnetisation_T": 0.13, "site_moments_μB": {"U": 1.9, "S1": -0.04, "S2": -0.04}, "with_spin_orbit": {"sizes_of_spin_moments_μB": {"U": 1.78}, "net_spin_moment_μB_per_formula_unit": 1.9}, "without_it_on_the_same_k_points": {"sizes_of_spin_moments_μB": {"U": 1.9}, "net_spin_moment_μB_per_formula_unit": 2.0}, "list_of_orders": [{"order": "spins opposed in none of the U–U pairs at 4.23 Å, half at 7.03 Å and all at 7.34 Å", "energy_meV_per_magnetic_atom": 0.0}, {"order": "parallel spins", "energy_meV_per_magnetic_atom": 0}, {"order": "spins opposed in none of the U–U pairs at 4.23 Å, half at 7.03 Å and none at 7.34 Å", "energy_meV_per_magnetic_atom": 0.1}, {"order": "spins opposed in none of the U–U pairs at 4.23 Å, all at 7.03 Å and none at 7.34 Å", "energy_meV_per_magnetic_atom": 0.3}, {"order": "spins opposed in all of the U–U pairs at 4.23 Å, none at 7.03 Å and none at 7.34 Å", "energy_meV_per_magnetic_atom": 11.9}]}, "structure": {"cell": {"a": 7.336, "b": 11.992, "c": 4.227}, "sites": [["Sr", "4g", 0.0837, 0.3176, 0], ["U", "2b", 0, 0, 0.5], ["S", "4g", 0.2314, 0.0483, 0], ["S", "4h", 0.1346, 0.795, 0.5]], "relaxed_in": "r²SCAN+rVV10", "starting_structure": "a calculated one from the Alexandria database"}, "ground_state": {"method": "r²SCAN+rVV10", "program": "dft", "energy_above_hull_meV_per_atom": 13}, "notes_on_the_results": {"notes": ["By their coarse meshes of k-points, the list's energies can be several meV off.", "The magnetic order is undecided, since the lowest states are too close to rank with confidence. One of them has opposed spins and no net moment, and the values are for another.", "This is the lowest state found from ten collinear starts. The list's distances and energies, per U, are from rougher runs with fewer k-points, on the structure relaxed from parallel spins. With the full k-points, and relaxed only where that promised a gain, the best other state lies within 0.1 meV per U of it. The gap depends on the order: in r²SCAN+rVV10 and on the same k-points, another state, with opposed spins and no net moment, has a gap that is 0.05 eV wider. The list leaves out further states, from +6.2 up.", "A run with spin–orbit coupling can settle in several states, so it was started both afresh and from the saved density of a run without the coupling. The start from the density gives the values with the coupling, since it ended 29 meV per uranium atom below the fresh start, which had no gap, or one under 0.05 eV. These starts can't rule out a still lower state. Each run that read the density was on the DFT code, and its time includes a repeat of the run that saved it."]}}